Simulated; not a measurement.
{"formula": "Mo5SiB2", "space_group": "I4/mcm", "property": "surface energy and work function", "of": {"face": "(1 0 1)", "terminations": ["half a plane of Mo, with Si at 0.29 Å beneath it as cut", "half a plane of Mo, with B at 0.40 Å beneath it as cut"]}, "method": {"name": "r²SCAN on a slab", "program": "dft", "known_error": "In our r²SCAN tests, work functions were 0.2 eV too low on average and up to 0.7 (37 faces of 16 crystals), and five elements' mean surface energies within 21% of measurement; compounds' are untested."}, "notes": ["The surface stress is rough: in our test on one face of a metal, it went from 0.8 to 1.9 N/m with the mesh and the thickness.", "The cut leaves half of one plane on each side, and a face that ends in a whole plane can have very different values.", "The slab's two sides differ, so its energy and stress are their means, and any pair of numbers is in the order of the terminations.", "The slab is bare and stoichiometric. A learned potential (PET-OMat) chose its cut and starting positions, from which r²SCAN relaxed it, with its middle held. A reconstruction may have been missed, and no other thickness was tried."], "values": {"mean_surface_energy_J_per_m2": 3.17, "work_function_eV": [4.27, 4.28], "mean_tensile_surface_stress_averaged_over_directions_N_per_m": 2.7, "outer_atoms_move_out_from_slab_middle_A": [{"Mo": -0.24}, {"Mo": -0.26}]}, "structure": {"cell": {"a": 6.021, "c": 11.098}, "sites": [["Mo", "4c", 0, 0, 0], ["Mo", "16l", 0.1653, 0.6653, 0.1389], ["Si", "4a", 0, 0, 0.25], ["B", "8h", 0.3804, 0.8804, 0]], "relaxed_in": "r²SCAN", "starting_structure": "a measured one from the Crystallography Open Database", "slab": {"atoms": 64, "thickness_A": 10.6, "surface_cell": {"a": 6.02, "b": 12.63, "gamma": 90.0}}}, "ground_state": {"method": "r²SCAN", "program": "dft", "energy_above_hull_meV_per_atom": 3, "magnetic_order": "none"}, "notes_on_the_results": {"notes": ["The cut breaks 38.1 Mo–Mo (2.73 to 3.18 Å), 19.7 Mo–B (2.32 to 2.40 Å) and 13.2 Mo–Si (2.56 to 2.77 Å) bonds per nm², for the two new faces together.", "Another cut of this face gives 3.12 J/m², as the mean of its two sides.", "Another cut of this face gives 3.2 J/m²."]}, "run_times": {"this_property": ["The learned potential PET-OMat, first guess at the structure, which DFT may not use (16 atoms): 9 s on 4 vCPUs (AMD EPYC).", "The learned potential PET-OMat, screening and relaxations of candidate slabs, 3 runs (at most 112 atoms): from 71 s (1 face) to 2.9 min (13 faces) on 16 vCPUs (AMD EPYC), summing to 5.5 min.", "r²SCAN relaxation in a fixed cell (32 atoms, 36 k-points, cell with vacuum, 5 steps): 72 s on 4 vCPUs (Intel Xeon 6975P-C).", "r²SCAN relaxation in a fixed cell, 6 runs (cell with vacuum): from 26 s (64 atoms, 25 k-points, 6 steps) to 3.6 min (96 atoms, 18 k-points, 7 steps) on 16 vCPUs (AMD EPYC), summing to 9.1 min.", "r²SCAN single point, 2 runs: 38 s (32 atoms, 81 k-points, cell with vacuum) and 53 s (16 atoms, 972 k-points) on 4 vCPUs (Intel Xeon 6975P-C).", "r²SCAN single point, 10 runs: from 19 s (16 atoms, 1,024 k-points) to 3.7 min (96 atoms, 32 k-points, cell with vacuum) on 16 vCPUs, summing to 14 min.", "r²SCAN single point (32 atoms, 588 k-points): 5 s on one H100 GPU.", "Together these used 7.9 vCPU-hours and 5 s of an H100.", "These runs were for 7 cuts of its faces together."]}}